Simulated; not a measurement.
{"formula": "NaTl5I6", "space_group": "C2/m", "property": "refractive index and optical absorption", "method": {"name": "r²SCAN+rVV10 by independent particles, moved to HSE06's gap, without excitons, local fields, phonons or spin–orbit coupling", "program": "dft", "known_error": "In our tests on 54 crystals with direct gaps over 1.2 eV, it missed the refractive index measured below the gap by 3% on average, while Abbe numbers were about a quarter too high, and absorption near the edge was often only half the measured."}, "notes": ["If p, d or f levels of Tl and I form a band edge, spin–orbit coupling mixes them, which can brighten a weak or forbidden transition, though not one that parity forbids.", "The onsets share the error of HSE06's gap. In our tests on ten halides of Tl or Pb, HSE06 without spin–orbit coupling missed the measured gap by 0.3 eV on average, either way.", "In our tests on five halides of Tl or Pb, HSE06's gap with the coupling was 0.4 to 1.0 eV narrower than the measured one.", "Coordinates of k are in the reciprocal axes of the conventional cell.", "The remaining notes are on the crystal's structure and ground state.", "Without spin–orbit coupling, the gap in r²SCAN+rVV10 of a halide of Tl or Pb is typically about 10% too narrow.", "With spin–orbit coupling a gap in r²SCAN+rVV10 is usually too narrow, so it needn't be nearer the real one than the gap without."], "caution": "Some of these results are doubtful; see the notes after them.", "structure": {"cell": {"a": 8.46, "b": 14.47, "c": 8.397, "beta": 109.28}, "sites": [["Na", "2a", 0, 0, 0], ["Tl", "2d", 0, 0.5, 0.5], ["Tl", "4g", 0, 0.3367, 0], ["Tl", "4h", 0, 0.1744, 0.5], ["I", "4i", 0.2308, 0, 0.7485], ["I", "8j", 0.234, 0.1576, 0.2347]], "relaxed_in": "r²SCAN+rVV10", "starting_structure": "a calculated one from the Alexandria database"}, "values": {"refractive_index_at_long_wavelengths": 2.31, "electronic_permittivity": 5.36, "refractive_index_at_589_nm": 2.48, "refractive_index_at_589_nm_by_polarisation": {"along b": 2.47, "nearly perpendicular to the ab plane": 2.48, "at 7° from a": 2.49}, "birefringence_at_long_wavelengths": 0.016, "birefringence_at_589_nm": 0.021, "abbe_number": 10, "onset_of_direct_absorption_at_1_per_μm_eV": 3.04, "onset_above_band_gap_eV": 0.17, "onset_of_direct_absorption_at_10_per_μm_eV": 3.61, "direct_absorption_at_589_nm_per_μm": 0, "efficiency_of_an_ideal_solar_cell_0.5_μm_thick_by_direct_absorption_percent": 3.9}, "ground_state": {"method": "r²SCAN+rVV10", "program": "dft", "energy_above_hull_meV_per_atom": 22, "magnetic_order": "none"}, "notes_on_the_results": {"notes": ["Every transition is moved up by 0.35 eV, which makes the least direct gap 2.97 eV, as in HSE06. The band gap in HSE06 is 2.87 eV, and without phonons nothing is absorbed between the two.", "The transition across r²SCAN+rVV10's least direct gap, at the zone-boundary point k = (0.5, 0.5, −0.5), is weak: its Kane energy 2|p|²/m is 0.88 eV, as a mean over polarisations. The first transition at that point whose mean Kane energy is 1 eV or more lies 1.11 eV higher.", "The polarisations' onsets lie close together: their spread, from where one reaches 1 per μm to where all do, is 0.07 eV.", "Up to 10 eV, the mean ε₂, smoothed by 0.1 eV, has peaks of 14 at 4.8 eV and 3.8 at 8.7 eV.", "Sunlight (AM1.5G) offers 2.6 mA/cm² above the band gap of 2.87 eV, of which a film 500 nm thick on a mirror, with no reflection at its front, absorbs 1.7 by direct transitions. With only the radiative loss of a perfect absorber with that gap, a film's efficiency would be 3.9%.", "Spin–orbit coupling, which is left out, narrows the least direct gap by 0.36 eV, and may move the onsets by as much. The Abbe number would be lower, with the edge so near to blue light. A solar cell's efficiency could be far from this one."]}, "run_times": {"this_property": ["HSE06 single point with band energies (12 atoms, 3×3×3 k-mesh, bands at 6 k-points): 57 s on 16 vCPUs (Intel Xeon).", "r²SCAN+rVV10 single point with independent-particle optics (12 atoms, 32 k-points, 16-point k-mesh for the optics, 169 bands, k·p interpolation between the k-points): 2.3 min on 4 vCPUs (Intel Xeon).", "r²SCAN+rVV10 single point with independent-particle optics (12 atoms, 32 k-points, 1 k-point for the optics, 32 empty bands): 68 s on 4 vCPUs (Intel Xeon).", "Together these used 29 vCPU-minutes."]}}